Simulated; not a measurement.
{"formula": "UCo5", "space_group": "R-3m", "property": "orbital make-up of the electronic states", "method": {"name": "r²SCAN, with Löwdin's projections of the states", "program": "our DFT code", "known_error": "In our tests on 61 crystals, our DFT code and VASP agreed within 0.05 eV on a centre and 1 point on a share nine times in ten, but another choice of orbitals often changes a share by 10 to 60% of itself, and typically moves a centre by 0.1 eV, or by 0.3 for an early metal's d and 0.7 for a metal's p."}, "notes": ["Our DFT code projects the states on free atoms' orbitals, made orthogonal by Löwdin's method, and our own script averages over energy, so counts and shares are approximate.", "A shell's centre is the mean energy of the middle 80% of its filled states, over all its element's atoms, and its marks are the means around their 10% and 90% points. Its count includes its share of the bonds, so a formally empty shell has one too.", "Energies are from the Fermi level, and states are counted down to −12 eV, or −17 for U 6d. A shell may have gaps between its marks, so its centre is a mean and needn't be a level. Weight in a distant band can pull a mark far out, and the centre too.", "In reality the 5f states of U are much changed by spin–orbit coupling and by correlation, which are left out, so their figures are only a rough guide.", "Densities of states are of both spins, and are converged to about 5%, except beside narrow peaks and in dips. Those at the Fermi level are averaged over about 0.1 eV, so beside a steep edge they take in its tail.", "The rest of the states lies in shells that aren't named, such as most elements' outer s, or in no orbital, as between the atoms. Most metals' empty p shells aren't projected on, so their neighbours' counts and shares take in part of that weight.", "The d shell of U is wide enough to take in part of the neighbours' states, so its weight in the filled states and at the Fermi level can be too high.", "The remaining notes are on the crystal's structure and ground state.", "r²SCAN puts the magnetic metals Cr, Fe and Co too low in energy beside many of their compounds, so one that has been made can seem unstable, most of all where that element is among its competing phases.", "A partly filled 5f shell has several states in r²SCAN, and a calculation can end in one that is up to 0.1 eV per atom above the lowest, with another gap and another ranking of the magnetic orders. In our tests, r²SCAN's volumes for metals with moments on uranium ran from 4% too small to 7% too large.", "DFT can miss strong correlation in the 5f bands of uranium, so the real states at the Fermi level may be quite different.", "r²SCAN can give a metal moments that are too large, or that the real one lacks, and can choose the wrong order."], "caution": "The crystal's structure or ground state is in some doubt; see the notes after the results.", "values": {"filled_shells": {"U 6d": {"electrons_per_atom": 3.5, "centre_eV": -3.36, "lower_mark_eV": -5.5, "upper_mark_eV": -1.0}, "U 5f": {"electrons_per_atom": 2.9, "centre_eV": -1.22, "lower_mark_eV": -3.1, "upper_mark_eV": -0.2}, "Co 3d": {"electrons_per_atom": 7.7, "centre_eV": -2.63, "lower_mark_eV": -4.5, "upper_mark_eV": -0.9}}, "states_at_the_fermi_level_per_eV_per_atom": 0.85, "mean_states_per_eV_per_atom_in_ranges_from_the_fermi_level": {"−1.5 to 0 eV": 1.22, "−0.3 to 0 eV": 1.06, "0 to 0.3 eV": 0.87, "0 to 1.5 eV": 1.49}, "shares_at_the_fermi_level_percent": {"Co 3d": 68, "U 5f": 16, "U 6d": 6, "the rest": 9}, "states_at_the_fermi_level_per_eV_per_atom_of_its_element": {"U 6d": 0.33, "U 5f": 0.79, "Co 3d": 0.7}}, "structure": {"cell": {"a": 4.747, "c": 36.324}, "sites": [["U", "3a", 0, 0, 0], ["U", "6c", 0, 0, 0.1007], ["Co", "6c", 0, 0, 0.2207], ["Co", "6c", 0, 0, 0.3337], ["Co", "6c", 0, 0, 0.4656], ["Co", "9d", 0.5, 0, 0.5], ["Co", "18h", 0.1647, 0.8353, 0.3902]], "relaxed_in": "r²SCAN", "starting_structure": "a measured one from the Crystallography Open Database"}, "ground_state": {"method": "r²SCAN", "program": "our DFT code", "energy_above_hull_meV_per_atom": 35, "magnetic_order": "ferrimagnetic"}, "notes_on_the_results": {"notes": ["Within 1.5 eV of the Fermi level the density of states, per eV and atom and averaged over about 0.1 eV, is highest (2.12) at +1.00 eV. Within 1.5 eV of the Fermi level it is lowest (0.78) at +0.30 eV.", "The remaining notes are on the crystal's structure and ground state.", "The crystal's relaxation moved far from the starting structure.", "Learned potentials relaxed some other structures of this formula and put them higher, and DFT didn't calculate them, so one may still be lower.", "The ground state's moments on uranium are the spins alone, without the orbital moments that spin–orbit coupling brings. The real moments on uranium, and their order, may be quite different, and in many such metals they vanish."]}, "run_times": {"this_property": ["Our DFT code, r²SCAN single point with density of states (18 atoms, 9×9×9 k-mesh, 16×16×16 k-mesh for the density of states, spin-polarised): 24 min on 16 vCPUs (Intel Xeon)."]}}